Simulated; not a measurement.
{"material": "amorphous HfO₂ on SiGe₃", "family": "amorphous insulators on silicon, germanium and other cubic channels", "design": {"channel": "SiGe3", "host": "Hf", "guest": null, "share": 0.4, "nitrogen": 0}, "what": "one periodic stack of amorphous HfO₂ and SiGe₃(001), with two interfaces", "formula": "Hf39Ge64O94Si24", "method": "A stack is periodic, with two abrupt interfaces on SiGe₃(001), and has no native oxide, interlayer, hydrogen or fixed charge. The insulator has just enough extra anions to take the electrons of the faces' cut bonds. The channel is an unstrained, ordered cell of eight atoms, and not a random alloy. The insulator was melted and quenched between the faces by the learned potential PET-MAD, with every mass set to 25 u, under restraints that keep the channel whole, its back bonds free of anions, the anions apart and the film unpolarised. Then r²SCAN relaxed it for up to about eight steps at one k-point, with the channel's inner planes held, and lined up the two sides by the potentials at their atoms. The insulator's edges are medians over 6 cells of the glass alone, which PET-MAD quenched and r²SCAN relaxed. They are from PBE0 with 1/ε∞ of exact exchange, in one snapshot of PET-MAD's zero-point and 300 K vibrations. The channel's edges are HSE06's at r²SCAN's lattice, with the valence edge raised as spin–orbit coupling raises r²SCAN's. The code is our DFT code, but for the channel's lattice and spin–orbit shift and the glass's ε∞, which are VASP's.", "check_against_measurements": {"summary": "This method failed its check, against internal photoemission from one group on 12 channels and photoemission from seven groups on silicon. Between channels, a change in the insulator's conduction edge over the channel's valence edge was 0.68 eV off (root mean square), where 0.5 was allowed and predicting no change gives 0.70. A change of insulator was 0.69 eV off for electrons, against 0.64, and 0.87 for holes, against 0.92. Without silica, both were about twice as far off as predicting no change. Against internal photoemission, the conduction edges of insulators other than silica lay 0.5 eV too low on silicon, on average, and 0.5 eV too high on germanium. Barriers for holes were 0.7 eV too high on average, and Al₂O₃'s and HfO₂'s on silicon 0.9 to 2.3 eV too high. Nine of the alloy channels weren't compared, SiGe among them. The channel's gap, which the barrier for electrons subtracts, is unchecked, as are the density, the permittivity and the bonds.", "properties": {}}, "caveats": ["The potential feels no long-range field, and it sets where the ions near the interface end up, and so the interface's dipole. Melting eight pairs again in r²SCAN moved their mean barriers by up to 0.7 eV, and the standard errors leave that out.", "A stack has a gap if r²SCAN gives it over 0.3 eV at its one k-point. The others are averaged in, and the mean is unsound if they are the majority.", "By our own rule, a cell is partly crystallised if its cations' strongest Bragg peak is over half a perfect crystal's. Glassy ones have 0.15 to 0.4 of it, and some lie between.", "The hybrid's gaps of these glasses can miss those of real films by about 2 eV either way. Silica's is 9.9 eV against a measured 8.9 (Afanas'ev and Stesmans, 2000)."], "this_stack": {"electron_barrier_ev": 2.197, "hole_barrier_ev": 3.218, "r2scan_gap_at_one_k_point_ev": 1.065}, "mean_of_all_stacks": {"electron_barrier_ev": 2.486, "hole_barrier_ev": 2.929, "percent_with_a_gap": 100.0}, "partly_crystallised": false, "strongest_bragg_peak_of_the_cations": 0.267, "mean_atom_of_the_channel_faces": {"bonds_to_insulator_anions": 2.0, "bonds_to_insulator_cations": 0.0, "bonds_along_the_face": 0.0, "share_with_under_four_bonds": 0.0}, "largest_force_left_ev_angstrom": 0.563, "quench_ps": 13.8, "structure_from_learned_potential": {"lattice_angstrom": [[11.229, 0.0, 0.0], [0.0, 11.229, 0.0], [0.0, 0.0, 31.202]], "sites_fractional": [["Ge", 0.9999, 0.0114, 0.4609], ["Ge", 0.2908, 0.2942, 0.4531], ["Ge", 0.0219, 0.4996, 0.4443], ["Ge", 0.2243, 0.7175, 0.4482], ["Ge", 0.5115, 0.0037, 0.437], ["Ge", 0.7013, 0.2242, 0.4539], ["Ge", 0.4999, 0.4986, 0.4379], ["Ge", 0.7118, 0.7007, 0.4522], ["Ge", 0.3678, 0.1316, 0.4042], ["Ge", 0.3675, 0.6259, 0.3994], ["Ge", 0.8651, 0.1221, 0.4111], ["Ge", 0.8673, 0.6124, 0.4061], ["Si", 0.1404, 0.3726, 0.4017], ["Si", 0.1225, 0.8811, 0.4107], ["Si", 0.6264, 0.3667, 0.4007], ["Si", 0.6371, 0.8635, 0.4033], ["Si", 0.244, 0.9981, 0.3625], ["Si", 0.2491, 0.4981, 0.3571], ["Si", 0.7534, 0.9964, 0.3614], ["Si", 0.7491, 0.4933, 0.3593], ["Ge", 0.999, 0.2465, 0.3635], ["Ge", 0.9965, 0.7526, 0.364], ["Ge", 0.497, 0.2488, 0.3583], ["Ge", 0.5016, 0.753, 0.3593], ["Ge", 0.1264, 0.1236, 0.3149], ["Ge", 0.3736, 0.3764, 0.3149], ["Ge", 0.1264, 0.6236, 0.3149], ["Ge", 0.3736, 0.8764, 0.3149], ["Ge", 0.6264, 0.1236, 0.3149], ["Ge", 0.8736, 0.3764, 0.3149], ["Ge", 0.6264, 0.6236, 0.3149], ["Ge", 0.8736, 0.8764, 0.3149], ["Ge", 0.0014, 0.9986, 0.2689], ["Ge", 0.2486, 0.2514, 0.2689], ["Ge", 0.0014, 0.4986, 0.2689], ["Ge", 0.2486, 0.7514, 0.2689], ["Ge", 0.5014, 0.9986, 0.2689], ["Ge", 0.7486, 0.2514, 0.2689], ["Ge", 0.5014, 0.4986, 0.2689], ["Ge", 0.7486, 0.7514, 0.2689], ["Ge", 0.3736, 0.1236, 0.2239], ["Ge", 0.3736, 0.6236, 0.2239], ["Ge", 0.8736, 0.1236, 0.2239], ["Ge", 0.8736, 0.6236, 0.2239], ["Si", 0.1264, 0.3764, 0.2239], ["Si", 0.1264, 0.8764, 0.2239], ["Si", 0.6264, 0.3764, 0.2239], ["Si", 0.6264, 0.8764, 0.2239], ["Si", 0.2486, 0.9986, 0.1799], ["Si", 0.2486, 0.4986, 0.1799], ["Si", 0.7486, 0.9986, 0.1799], ["Si", 0.7486, 0.4986, 0.1799], ["Ge", 0.0014, 0.2514, 0.1799], ["Ge", 0.0014, 0.7514, 0.1799], ["Ge", 0.5014, 0.2514, 0.1799], ["Ge", 0.5014, 0.7514, 0.1799], ["Ge", 0.1264, 0.1236, 0.135], ["Ge", 0.3736, 0.3764, 0.135], ["Ge", 0.1264, 0.6236, 0.135], ["Ge", 0.3736, 0.8764, 0.135], ["Ge", 0.6264, 0.1236, 0.135], ["Ge", 0.8736, 0.3764, 0.135], ["Ge", 0.6264, 0.6236, 0.135], ["Ge", 0.8736, 0.8764, 0.135], ["Ge", 0.9948, 0.0027, 0.0906], ["Ge", 0.2495, 0.2524, 0.0861], ["Ge", 0.0048, 0.4979, 0.0849], ["Ge", 0.2489, 0.75, 0.0883], ["Ge", 0.5016, 1.0, 0.0863], ["Ge", 0.7475, 0.2517, 0.0862], ["Ge", 0.5082, 0.4935, 0.0909], ["Ge", 0.7524, 0.7495, 0.0875], ["Ge", 0.3754, 0.1247, 0.0399], ["Ge", 0.3789, 0.6124, 0.0485], ["Ge", 0.8667, 0.1161, 0.0416], ["Ge", 0.8751, 0.6227, 0.0394], ["Si", 0.1338, 0.3801, 0.0371], ["Si", 0.1218, 0.8846, 0.0478], ["Si", 0.6315, 0.3848, 0.0414], ["Si", 0.628, 0.8735, 0.0425], ["Si", 0.2256, 0.0136, 0.0015], ["Si", 0.2873, 0.4895, 0.9958], ["Si", 0.7614, 0.9733, 0.9954], ["Si", 0.7319, 0.5232, 0.9937], ["Ge", 0.0176, 0.2201, 0.9992], ["Ge", 0.988, 0.7799, 0.999], ["Ge", 0.489, 0.2766, 0.9971], ["Ge", 0.5183, 0.7206, 0.0029], ["O", 0.1845, 0.6954, 0.8857], ["O", 0.2519, 0.5926, 0.9628], ["O", 0.5202, 0.1338, 0.6895], ["O", 0.1357, 0.1178, 0.9864], ["O", 0.4027, 0.4014, 0.4682], ["O", 0.2797, 0.7353, 0.5012], ["O", 0.6991, 0.5037, 0.856], ["Hf", 0.9269, 0.047, 0.552], ["Hf", 0.849, 0.5209, 0.8915], ["O", 0.5211, 0.8115, 0.5486], ["Hf", 0.2755, 0.7651, 0.9385], ["O", 0.9544, 0.2181, 0.9475], ["Hf", 0.8865, 0.7483, 0.5505], ["O", 0.7023, 0.172, 0.6287], ["O", 0.5432, 0.4001, 0.6786], ["O", 0.601, 0.1057, 0.4675], ["Hf", 0.6709, 0.2516, 0.6862], ["O", 0.8003, 0.6103, 0.6878], ["O", 0.7052, 0.0012, 0.9467], ["Hf", 0.411, 0.7588, 0.7201], ["Hf", 0.5913, 0.6472, 0.8398], ["Hf", 0.9382, 0.905, 0.7037], ["Hf", 0.2047, 0.6311, 0.5539], ["Hf", 0.1888, 0.7748, 0.6447], ["O", 0.3791, 0.5811, 0.7444], ["O", 0.0421, 0.043, 0.5978], ["O", 0.3329, 0.8649, 0.8826], ["O", 0.0241, 0.8105, 0.6617], ["O", 0.9852, 0.4035, 0.4869], ["O", 0.5861, 0.2865, 0.7575], ["O", 0.8259, 0.7954, 0.7479], ["O", 0.7869, 0.1763, 0.7225], ["O", 0.0908, 0.123, 0.7771], ["O", 0.2359, 0.2664, 0.5063], ["Hf", 0.7089, 0.6599, 0.7405], ["Hf", 0.7362, 0.2598, 0.566], ["Hf", 0.471, 0.7289, 0.6008], ["Hf", 0.0144, 0.7496, 0.8887], ["Hf", 0.986, 0.9774, 0.8264], ["O", 0.0473, 0.8761, 0.7624], ["O", 0.5487, 0.9364, 0.6221], ["O", 0.6706, 0.4016, 0.5974], ["O", 0.1803, 0.6098, 0.618], ["O", 0.1354, 0.4596, 0.5584], ["O", 0.0125, 0.4673, 0.6572], ["Hf", 0.2837, 0.7519, 0.8349], ["Hf", 0.1778, 0.2556, 0.7349], ["O", 0.8658, 0.6965, 0.9176], ["Hf", 0.4159, 0.9979, 0.6598], ["O", 0.9686, 0.3967, 0.8835], ["O", 0.9546, 0.6156, 0.8487], ["O", 0.3372, 0.0622, 0.8022], ["O", 0.0777, 0.7657, 0.9519], ["Hf", 0.955, 0.6916, 0.7872], ["O", 0.2353, 0.9486, 0.6541], ["Hf", 0.3274, 0.1999, 0.566], ["O", 0.9142, 0.249, 0.563], ["O", 0.957, 0.9231, 0.8921], ["O", 0.593, 0.5146, 0.7794], ["O", 0.398, 0.5772, 0.5762], ["O", 0.6306, 0.7616, 0.7929], ["O", 0.1407, 0.6685, 0.8031], ["O", 0.839, 0.6168, 0.5878], ["O", 0.8591, 0.0145, 0.7795], ["Hf", 0.779, 0.8669, 0.9062], ["O", 0.791, 0.9457, 0.6715], ["Hf", 0.2064, 0.9737, 0.7644], ["O", 0.4646, 0.3052, 0.5719], ["O", 0.3516, 0.0467, 0.5386], ["O", 0.331, 0.1281, 0.6248], ["Hf", 0.6709, 0.3617, 0.8108], ["O", 0.5686, 0.2236, 0.9524], ["Hf", 0.6108, 0.1295, 0.9011], ["O", 0.1812, 0.1613, 0.8827], ["Hf", 0.7127, 0.9268, 0.8004], ["Hf", 0.9244, 0.4701, 0.7107], ["Hf", 0.1959, 0.5942, 0.749], ["O", 0.7875, 0.3895, 0.6755], ["O", 0.0252, 0.6144, 0.7313], ["O", 0.2747, 0.0936, 0.7215], ["O", 0.3268, 0.4244, 0.6418], ["O", 0.4446, 0.7571, 0.9556], ["O", 0.3116, 0.8188, 0.7749], ["Hf", 0.0646, 0.3057, 0.5308], ["Hf", 0.471, 0.427, 0.736], ["O", 0.5944, 0.5997, 0.4667], ["O", 0.6325, 0.2529, 0.8578], ["O", 0.9953, 0.3145, 0.734], ["O", 0.8428, 0.8942, 0.5831], ["O", 0.7917, 0.4723, 0.9507], ["O", 0.4395, 0.939, 0.7213], ["Hf", 0.0204, 0.2324, 0.8901], ["O", 0.7125, 0.9879, 0.8625], ["O", 0.1879, 0.4249, 0.7526], ["O", 0.4195, 0.6442, 0.8423], ["O", 0.1578, 0.2701, 0.672], ["O", 0.3795, 0.3869, 0.9786], ["O", 0.3954, 0.7926, 0.6555], ["O", 0.1246, 0.6034, 0.4683], ["O", 0.8375, 0.5602, 0.771], ["O", 0.7826, 0.7252, 0.5005], ["Hf", 0.376, 0.8784, 0.5258], ["O", 0.9392, 0.1426, 0.8446], ["O", 0.7493, 0.0807, 0.558], ["O", 0.2927, 0.7907, 0.5808], ["O", 0.9415, 0.9226, 0.5037], ["O", 0.7157, 0.2908, 0.5043], ["O", 0.1607, 0.9286, 0.8325], ["O", 0.2343, 0.7157, 0.7024], ["Hf", 0.7157, 0.9914, 0.6185], ["O", 0.5865, 0.6055, 0.6235], ["Hf", 0.9064, 0.1913, 0.7677], ["Hf", 0.1432, 0.1024, 0.6449], ["Hf", 0.1574, 0.4194, 0.6259], ["O", 0.8859, 0.8228, 0.8297], ["O", 0.6578, 0.7561, 0.8823], ["O", 0.0285, 0.13, 0.5013], ["Hf", 0.2986, 0.0397, 0.865], ["O", 0.8609, 0.8747, 0.9769], ["O", 0.2639, 0.9325, 0.9618], ["O", 0.6323, 0.6232, 0.9818], ["O", 0.4193, 0.9039, 0.4651], ["O", 0.4536, 0.0832, 0.888], ["O", 0.5937, 0.0353, 0.7812], ["O", 0.3648, 0.2864, 0.7479], ["O", 0.1604, 0.2533, 0.5884], ["Hf", 0.7497, 0.5359, 0.632], ["Hf", 0.4792, 0.4437, 0.6119], ["O", 0.0335, 0.0528, 0.6938], ["Hf", 0.4591, 0.1195, 0.7511], ["O", 0.8296, 0.3207, 0.7987], ["O", 0.565, 0.6884, 0.7076], ["O", 0.0582, 0.7225, 0.5491]]}, "structure_after_r2scan": {"lattice_angstrom": [[11.229, 0.0, 0.0], [0.0, 11.229, 0.0], [0.0, 0.0, 31.202]], "sites_fractional": [["Ge", 0.992, 0.0182, 0.4616], ["Ge", 0.2849, 0.3037, 0.4558], ["Ge", 0.0177, 0.5105, 0.445], ["Ge", 0.2187, 0.7251, 0.4507], ["Ge", 0.5071, 0.0104, 0.4383], ["Ge", 0.6944, 0.2337, 0.4521], ["Ge", 0.4966, 0.5024, 0.4393], ["Ge", 0.707, 0.7044, 0.4513], ["Ge", 0.3644, 0.1384, 0.4059], ["Ge", 0.3626, 0.6304, 0.4018], ["Ge", 0.8606, 0.127, 0.4115], ["Ge", 0.8635, 0.6182, 0.4057], ["Si", 0.1376, 0.382, 0.4035], ["Si", 0.1202, 0.8867, 0.4123], ["Si", 0.6207, 0.3732, 0.3998], ["Si", 0.6294, 0.8678, 0.4045], ["Si", 0.2449, 0.0012, 0.3629], ["Si", 0.2504, 0.5004, 0.3574], ["Si", 0.7511, 0.9963, 0.3615], ["Si", 0.7496, 0.4947, 0.3588], ["Ge", 0.0003, 0.249, 0.3638], ["Ge", 0.9971, 0.7554, 0.3639], ["Ge", 0.4953, 0.2498, 0.358], ["Ge", 0.4997, 0.7529, 0.3596], ["Ge", 0.1264, 0.1236, 0.3149], ["Ge", 0.3736, 0.3764, 0.3149], ["Ge", 0.1264, 0.6236, 0.3149], ["Ge", 0.3736, 0.8764, 0.3149], ["Ge", 0.6264, 0.1236, 0.3149], ["Ge", 0.8736, 0.3764, 0.3149], ["Ge", 0.6264, 0.6236, 0.3149], ["Ge", 0.8736, 0.8764, 0.3149], ["Ge", 0.0014, 0.9986, 0.2689], ["Ge", 0.2486, 0.2514, 0.2689], ["Ge", 0.0014, 0.4986, 0.2689], ["Ge", 0.2486, 0.7514, 0.2689], ["Ge", 0.5014, 0.9986, 0.2689], ["Ge", 0.7486, 0.2514, 0.2689], ["Ge", 0.5014, 0.4986, 0.2689], ["Ge", 0.7486, 0.7514, 0.2689], ["Ge", 0.3736, 0.1236, 0.2239], ["Ge", 0.3736, 0.6236, 0.2239], ["Ge", 0.8736, 0.1236, 0.2239], ["Ge", 0.8736, 0.6236, 0.2239], ["Si", 0.1264, 0.3764, 0.2239], ["Si", 0.1264, 0.8764, 0.2239], ["Si", 0.6264, 0.3764, 0.2239], ["Si", 0.6264, 0.8764, 0.2239], ["Si", 0.2486, 0.9986, 0.1799], ["Si", 0.2486, 0.4986, 0.1799], ["Si", 0.7486, 0.9986, 0.1799], ["Si", 0.7486, 0.4986, 0.1799], ["Ge", 0.0014, 0.2514, 0.1799], ["Ge", 0.0014, 0.7514, 0.1799], ["Ge", 0.5014, 0.2514, 0.1799], ["Ge", 0.5014, 0.7514, 0.1799], ["Ge", 0.1264, 0.1236, 0.135], ["Ge", 0.3736, 0.3764, 0.135], ["Ge", 0.1264, 0.6236, 0.135], ["Ge", 0.3736, 0.8764, 0.135], ["Ge", 0.6264, 0.1236, 0.135], ["Ge", 0.8736, 0.3764, 0.135], ["Ge", 0.6264, 0.6236, 0.135], ["Ge", 0.8736, 0.8764, 0.135], ["Ge", 0.991, 0.0061, 0.0911], ["Ge", 0.2536, 0.2508, 0.0876], ["Ge", 0.006, 0.4956, 0.0862], ["Ge", 0.252, 0.7481, 0.0908], ["Ge", 0.5037, 0.9991, 0.0871], ["Ge", 0.7492, 0.251, 0.0867], ["Ge", 0.5075, 0.4948, 0.0909], ["Ge", 0.7536, 0.7469, 0.0876], ["Ge", 0.3773, 0.123, 0.0409], ["Ge", 0.3797, 0.6177, 0.0482], ["Ge", 0.8662, 0.1201, 0.0391], ["Ge", 0.8761, 0.6167, 0.0396], ["Si", 0.1431, 0.3823, 0.0399], ["Si", 0.1281, 0.8861, 0.0537], ["Si", 0.6315, 0.3822, 0.0421], ["Si", 0.632, 0.8757, 0.0427], ["Si", 0.2246, 0.0108, 0.0053], ["Si", 0.2953, 0.4885, 0.9965], ["Si", 0.7713, 0.9638, 0.9942], ["Si", 0.7255, 0.5223, 0.9945], ["Ge", 0.0309, 0.226, 0.0045], ["Ge", 0.9977, 0.7782, 0.0091], ["Ge", 0.4931, 0.2705, 0.9985], ["Ge", 0.518, 0.7296, 0.0038], ["O", 0.1804, 0.6934, 0.8876], ["O", 0.2655, 0.5869, 0.9608], ["O", 0.4836, 0.1489, 0.6883], ["O", 0.1328, 0.1105, 0.9875], ["O", 0.4019, 0.4054, 0.471], ["O", 0.2692, 0.7501, 0.5042], ["O", 0.6743, 0.4849, 0.851], ["Hf", 0.8966, 0.067, 0.5509], ["Hf", 0.8078, 0.5371, 0.8903], ["O", 0.5034, 0.8315, 0.552], ["Hf", 0.2817, 0.7646, 0.9392], ["O", 0.9808, 0.2678, 0.9534], ["Hf", 0.8776, 0.7714, 0.5489], ["O", 0.6643, 0.1859, 0.6279], ["O", 0.4889, 0.418, 0.6779], ["O", 0.5996, 0.1123, 0.4674], ["Hf", 0.6325, 0.2676, 0.6859], ["O", 0.7936, 0.6377, 0.6867], ["O", 0.7155, 0.9742, 0.9448], ["Hf", 0.3865, 0.776, 0.7233], ["Hf", 0.5763, 0.6352, 0.828], ["Hf", 0.9145, 0.9229, 0.6985], ["Hf", 0.1911, 0.6398, 0.5544], ["Hf", 0.1689, 0.7857, 0.6431], ["O", 0.3537, 0.6101, 0.7538], ["O", 0.0041, 0.0571, 0.5991], ["O", 0.3056, 0.8777, 0.882], ["O", 0.0033, 0.8193, 0.6607], ["O", 0.9724, 0.4111, 0.4853], ["O", 0.5547, 0.2908, 0.7506], ["O", 0.7805, 0.8584, 0.7421], ["O", 0.7606, 0.1775, 0.7123], ["O", 0.0634, 0.1428, 0.7778], ["O", 0.2252, 0.2828, 0.5093], ["Hf", 0.695, 0.7078, 0.7333], ["Hf", 0.6885, 0.2733, 0.5633], ["Hf", 0.454, 0.747, 0.6038], ["Hf", 0.0127, 0.7356, 0.9033], ["Hf", 0.9564, 0.998, 0.8334], ["O", 0.014, 0.8851, 0.7618], ["O", 0.5199, 0.9442, 0.6252], ["O", 0.663, 0.4211, 0.6], ["O", 0.1733, 0.6109, 0.6214], ["O", 0.1095, 0.4718, 0.559], ["O", 0.9731, 0.4732, 0.6524], ["Hf", 0.2692, 0.7578, 0.8353], ["Hf", 0.1617, 0.2695, 0.7333], ["O", 0.8541, 0.6931, 0.9271], ["Hf", 0.3854, 0.0109, 0.6608], ["O", 0.9297, 0.4141, 0.8791], ["O", 0.9338, 0.644, 0.8528], ["O", 0.3124, 0.0737, 0.802], ["O", 0.0881, 0.753, 0.9618], ["Hf", 0.9352, 0.7125, 0.7936], ["O", 0.2037, 0.9616, 0.6541], ["Hf", 0.3169, 0.2294, 0.5703], ["O", 0.8818, 0.2595, 0.5591], ["O", 0.9477, 0.8958, 0.8921], ["O", 0.5412, 0.4955, 0.7846], ["O", 0.3854, 0.5927, 0.5781], ["O", 0.5969, 0.7797, 0.7894], ["O", 0.1237, 0.6753, 0.8036], ["O", 0.8205, 0.6453, 0.5869], ["O", 0.8319, 0.0563, 0.7896], ["Hf", 0.7654, 0.8467, 0.8957], ["O", 0.7729, 0.9582, 0.6637], ["Hf", 0.1724, 0.9885, 0.7665], ["O", 0.4842, 0.3041, 0.571], ["O", 0.3389, 0.07, 0.5445], ["O", 0.3025, 0.1421, 0.626], ["Hf", 0.6438, 0.3472, 0.8084], ["O", 0.5682, 0.2062, 0.9544], ["Hf", 0.5943, 0.1167, 0.8999], ["O", 0.1653, 0.1871, 0.8797], ["Hf", 0.6864, 0.9436, 0.7966], ["Hf", 0.8986, 0.4793, 0.7075], ["Hf", 0.1704, 0.6097, 0.7462], ["O", 0.7433, 0.416, 0.6833], ["O", 0.9901, 0.6094, 0.7401], ["O", 0.2442, 0.1069, 0.7212], ["O", 0.3085, 0.3938, 0.6185], ["O", 0.4522, 0.7628, 0.954], ["O", 0.284, 0.8395, 0.7768], ["Hf", 0.0405, 0.3115, 0.5304], ["Hf", 0.4209, 0.4397, 0.7381], ["O", 0.592, 0.6028, 0.4683], ["O", 0.6206, 0.2355, 0.8559], ["O", 0.9888, 0.3414, 0.7351], ["O", 0.8127, 0.9121, 0.579], ["O", 0.7663, 0.4711, 0.9486], ["O", 0.4158, 0.9539, 0.7222], ["Hf", 0.0071, 0.2608, 0.8929], ["O", 0.6658, 0.9697, 0.8627], ["O", 0.2132, 0.4476, 0.727], ["O", 0.4126, 0.6636, 0.845], ["O", 0.1344, 0.2828, 0.6702], ["O", 0.3848, 0.3823, 0.9805], ["O", 0.3666, 0.8024, 0.6581], ["O", 0.1179, 0.6125, 0.4732], ["O", 0.7842, 0.6192, 0.7789], ["O", 0.7832, 0.73, 0.4986], ["Hf", 0.3595, 0.9006, 0.5292], ["O", 0.9116, 0.1329, 0.8691], ["O", 0.7156, 0.0967, 0.556], ["O", 0.2765, 0.8031, 0.5831], ["O", 0.9296, 0.9337, 0.5051], ["O", 0.6942, 0.3088, 0.5015], ["O", 0.1314, 0.9533, 0.8322], ["O", 0.2045, 0.7342, 0.7042], ["Hf", 0.683, 0.0077, 0.6147], ["O", 0.5736, 0.6235, 0.6249], ["Hf", 0.8862, 0.1973, 0.7539], ["Hf", 0.1168, 0.1182, 0.6421], ["Hf", 0.1331, 0.4271, 0.6236], ["O", 0.8384, 0.8506, 0.8275], ["O", 0.6773, 0.704, 0.8758], ["O", 0.0152, 0.1397, 0.5016], ["Hf", 0.2754, 0.0559, 0.864], ["O", 0.887, 0.8789, 0.9872], ["O", 0.2672, 0.9229, 0.9679], ["O", 0.6286, 0.626, 0.9862], ["O", 0.4116, 0.9224, 0.4701], ["O", 0.4302, 0.0919, 0.8892], ["O", 0.5687, 0.06, 0.782], ["O", 0.3333, 0.2922, 0.7598], ["O", 0.1306, 0.2593, 0.588], ["Hf", 0.7382, 0.5599, 0.6308], ["Hf", 0.4716, 0.4561, 0.6102], ["O", 0.9999, 0.0787, 0.6954], ["Hf", 0.4322, 0.1322, 0.7518], ["O", 0.8006, 0.3212, 0.7866], ["O", 0.5376, 0.7003, 0.7082], ["O", 0.0505, 0.7397, 0.5573]]}, "definitions": "The barrier for holes is the channel's valence edge less the insulator's, and that for electrons is the insulator's conduction edge less the channel's. By our own rule, the glass's valence edge passes over one filled level for every 20 anions, which in oxides usually puts it 0.2 to 0.7 eV under the highest, and with nitrogen can put it further. Its conduction edge passes over up to as many empty levels that are spread over fewer than ten atoms.", "run_times": ["r²SCAN and HSE06 on the channel's crystal in our DFT code (8 atoms): 227 s on 16 vCPUs (AMD EPYC).", "melt, quench and vibrations of the glass with PET-MAD, 6 runs (99 atoms): 858 to 1,550 s each on 4 vCPUs (AMD EPYC, Intel Xeon).", "r²SCAN relaxation of the glass in our DFT code, 6 runs (99 atoms): 121 to 575 s each on 16 vCPUs (AMD EPYC, Intel Xeon).", "levels of the glass in our DFT code, once with HSE06 and twice with dielectric-dependent PBE0, 6 runs (99 atoms): 457 to 883 s each on 16 vCPUs (AMD EPYC, Intel Xeon).", "melt and quench of the insulator on the channel with PET-MAD, 10 runs (221 atoms): 556 to 1,309 s each on 16 vCPUs (AMD EPYC, Intel Xeon).", "r²SCAN relaxation of the stack in our DFT code, 10 runs (221 atoms): 280 to 416 s each on 16 vCPUs (AMD EPYC, Intel Xeon)."]}